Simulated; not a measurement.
{"formula": "ZnIn2TeSe3", "space_group": "P1", "property": "point defect", "of": {"defect": "Li on Zn's site"}, "method": {"name": "HSE06 supercell at one k-point, with the atoms held where r²SCAN+rVV10 left them after a search in PBEsol, and corrected for its size", "program": "VASP 6.6.1, with our DFT code for the band gap and the permittivities, and pydefect 0.10.1 for the correction", "known_error": "Only two deep acceptors' levels were checked, which were 0.06 and 0.13 eV deeper than measured; it binds localised holes less deeply than our study in r²SCAN, by up to 2 eV in the widest gaps."}, "notes": ["Charges from +3 to −1 were calculated, in a supercell of 49 atoms whose images lie 11.0 Å apart. There, at one mean-value k-point, away from Γ, VASP relaxed 16 defect structures with PBEsol, and then, with r²SCAN+rVV10, the best at each charge that the defect held. A relaxation stops, often at its first step in the second functional, once it is predicted to gain under 4 meV more in the first or 8 meV in the second, and that gain is counted. One that runs out of steps may have up to 50 meV left. The size correction (after Kumagai and Oba) uses a static permittivity of 10.3 to 11.1 by axis.", "Only the nearest neighbours are listed, so longer bonds may be left out.", "The remaining notes are on the crystal's structure and ground state.", "The gap in r²SCAN+rVV10 is typically 20 to 30% too narrow, by our tests."], "structure": {"cell": {"a": 5.817, "b": 5.836, "c": 7.105, "alpha": 113.3, "beta": 113.18, "gamma": 90.82}, "sites": [["Zn", "1a", 0, 0, 0], ["In", "1a", 0.2588, 0.7745, 0.5139], ["In", "1a", 0.4881, 0.5154, 0.0026], ["Te", "1a", 0.8619, 0.3536, 0.2822], ["Se", "1a", 0.0892, 0.1414, 0.7466], ["Se", "1a", 0.385, 0.9214, 0.26], ["Se", "1a", 0.6464, 0.6243, 0.7455]], "relaxed_in": "r²SCAN+rVV10", "starting_structure": "a calculated one from the Open Quantum Materials Database"}, "values": {"host_band_gap_eV": 1.66, "stable_charges": [0, -1], "further_charges_may_be_stable": true, "transition_levels": [{"charges": "0/-1", "above_valence_band_eV": 0.05, "below_conduction_band_eV": 1.6}]}, "ground_state": {"method": "r²SCAN+rVV10", "program": "our DFT code", "energy_above_hull_meV_per_atom": 9, "magnetic_order": "none"}, "notes_on_the_results": {"notes": ["VASP then ran HSE06 on three of the defect's structures and on the perfect cell, with the atoms held. Those are the states that were stable in r²SCAN or might become so, and the hybrid hasn't tested any other charge. The valence-band top is the perfect cell's highest level, moved by r²SCAN's step from its k-point to the true top, and the gap of 1.7 eV is HSE06's by our DFT code. These values leave out spin–orbit coupling, which narrows the ground state's gap by 0.10 eV.", "As the Fermi level rises through the gap, the defect's charge goes from 0 to −1. (0/−1) lies 0.05 eV above the valence-band top and 1.60 eV below the conduction-band bottom. No positive state was found to be stable in the gap (but no starting structure put a second hole into the first one's distortion).", "Counting from the valence-band top, the study from r²SCAN+rVV10's energies, in the same gap, has (0/−1) at 0.20 eV. That study's energy at a charge of 0 isn't plain r²SCAN's, whose self-interaction tends to spread a carrier. The trapped hole's energy is taken from its orbital, as calculated in the same structure without that carrier.", "At a charge of −1, it has 3 Se at 2.53 Å and 1 Te at 2.74 Å, where Zn had 3 Se at 2.47 Å and 1 Te at 2.64 Å. At a charge of 0, with one unpaired electron and 64% of the atoms' spin on one Te, it has 3 Se at 2.46 to 2.49 Å and 1 Te at 2.98 Å, where Zn had 3 Se at 2.47 Å and 1 Te at 2.64 Å, and lies 0.4 Å off the site."]}, "run_times": {"this_property": ["Our DFT code, r²SCAN single point (7 atoms, 4×4×4 k-mesh): 17 s on 4 vCPUs (AMD EPYC).", "Our DFT code, r²SCAN single point (7 atoms, 240 k-points): 18 s on 16 vCPUs (AMD EPYC).", "Our DFT code, r²SCAN single point with band energies (7 atoms, 4×4×4 k-mesh, bands at 196 k-points): 18 s on 16 vCPUs (AMD EPYC).", "Our DFT code, r²SCAN single point with band energies (7 atoms, 4×4×4 k-mesh, bands at 7 k-points): 17 s on 4 vCPUs (AMD EPYC).", "Our DFT code, HSE06 single point with band energies (7 atoms, 100 k-points, bands at 2 k-points): 4.0 min on 16 vCPUs (AMD EPYC).", "Our DFT code, r²SCAN single point with band energies (7 atoms, 100 k-points, bands at 4 k-points): 18 s on 4 vCPUs (AMD EPYC).", "Our DFT code, r²SCAN DFPT Γ-point phonons, permittivity and Born charges with their ground state (7 atoms, 150 k-points, 648-point k-mesh for the density and further k-points of its own for the field's response): 4.7 min on 16 vCPUs (AMD EPYC).", "pydefect, finite-size charge corrections, 24 runs: 2 to 4 s each on 4 vCPUs, summing to 54 s.", "Its runs, timed or not, include those on the perfect crystal, and the semilocal search for the defect's structures."]}}